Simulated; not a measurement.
{"formula": "KLi6BiO6", "space_group": "R-3m", "property": "elastic stiffness", "method": {"name": "r²SCAN, from the stresses under strains of about 1% with the atoms relaxed, at 0 K", "program": "dft", "known_error": "In our tests of r²SCAN on semiconductors and insulators without moments, the bulk modulus was typically 6% from the measured one (167 crystals), and the shear modulus 4%, mostly too high (57)."}, "notes": ["The constants are the independent ones, in Voigt's notation, with x along a and y in the plane of a and b.", "The first three moduli are a polycrystal's, as Hill's means of Reuss's and Voigt's bounds, and they give the sound speeds and the Debye temperature. The hydrostatic bulk modulus is a single crystal's, in the limit of zero pressure. The minimum conductivity is Cahill's estimate of what vibrations alone would carry in the same solid fully disordered, at high temperature, and isn't the crystal's.", "An elastically stable crystal can still have unstable vibrations.", "The values leave out spin–orbit coupling.", "The remaining notes are on the crystal's structure and ground state.", "The gap in r²SCAN is typically 20 to 30% too narrow, by our tests."], "values": {"bulk_modulus_GPa": 89.5, "shear_modulus_GPa": 47.4, "young_modulus_GPa": 121, "poisson_ratio": 0.27, "elastically_stable": true, "elastic_constants_GPa": {"C11": 152, "C12": 66.4, "C13": 44.9, "C33": 190, "C44": 50.4, "C14": 17.2}, "density_g_per_cm3": 4.32, "hydrostatic_bulk_modulus_GPa": 89.5, "bulk_modulus_bounds_GPa": [89.5, 89.6], "shear_modulus_bounds_GPa": [43.6, 51.2], "universal_anisotropy_index": 0.87, "bulk_over_shear_modulus": 1.89, "young_moduli_along_x_y_z_GPa": [107, 107, 172], "linear_compressibilities_along_x_y_z_per_TPa": [3.88, 3.88, 3.42], "longitudinal_sound_speed_km_per_s": 5.95, "transverse_sound_speed_km_per_s": 3.31, "mean_sound_speed_km_per_s": 3.69, "debye_temperature_K": 500, "minimum_lattice_thermal_conductivity_W_per_m_K": 1.5}, "structure": {"cell": {"a": 8.399, "c": 7.287}, "sites": [["K", "3a", 0, 0, 0], ["Li", "18g", 0.3448, 0, 0.5], ["Bi", "3b", 0, 0, 0.5], ["O", "18h", 0.1237, 0.8763, 0.6557]], "relaxed_in": "r²SCAN", "starting_structure": "a measured one from the Crystallography Open Database"}, "ground_state": {"method": "r²SCAN", "program": "dft", "energy_above_hull_meV_per_atom": 0, "magnetic_order": "none"}, "run_times": {"this_property": ["r²SCAN relaxation in a fixed cell for the elastic constants, 4 runs (14 atoms, 144 k-points, 4 steps): 8 to 11 s each on 16 vCPUs (AMD EPYC), summing to 40 s.", "r²SCAN relaxation in a fixed cell for the elastic constants (14 atoms, 144 k-points, 1 step): 8 s on 4 vCPUs (AMD EPYC).", "Together these used 11 vCPU-minutes."]}}